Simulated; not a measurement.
{"formula": "C15H10F2N2O5", "space_group": "Pc", "property": "spin–orbit splittings at the band edges", "method": {"name": "r²SCAN with spin–orbit coupling", "program": "dft", "known_error": "In our tests on 11 semiconductors with no atom heavier than tellurium, r²SCAN's split-off energies were typically 5% under the measured ones (in Carrier and Wei, arXiv:cond-mat/0403409), while its gaps are usually too narrow, and its spin splittings have had only one test against measurement (Sakano et al., arXiv:1205.3005)."}, "notes": ["The bands, and so the gap, were made self-consistent with spin–orbit coupling, with no atom moved.", "Coordinates of k are in the reciprocal axes of the conventional cell.", "The remaining notes are on the crystal's structure and ground state.", "In a crystal of molecules, the gap in r²SCAN+rVV10 was typically 35 to 45% narrower than by G₀W₀ in our tests."], "structure": {"cell": {"a": 4.892, "b": 14.072, "c": 9.394, "beta": 96.05}, "sites": [["C", "2a", 0, 0.0153, 0], ["C", "2a", 0.0314, 0.284, 0.5801], ["C", "2a", 0.0557, 0.1856, 0.979], ["C", "2a", 0.122, 0.0929, 0.9404], ["C", "2a", 0.3484, 0.2199, 0.4375], ["C", "2a", 0.6041, 0.4308, 0.8049], ["C", "2a", 0.6797, 0.4766, 0.2762], ["C", "2a", 0.7176, 0.3553, 0.7376], ["C", "2a", 0.7642, 0.2947, 0.1214], ["C", "2a", 0.7455, 0.1208, 0.1351], ["C", "2a", 0.812, 0.029, 0.0979], ["C", "2a", 0.8698, 0.4593, 0.1786], ["C", "2a", 0.8669, 0.2, 0.078], ["C", "2a", 0.9156, 0.37, 0.6426], ["C", "2a", 0.9882, 0.4635, 0.6149], ["H", "2a", 0.0567, 0.0556, 0.4704], ["H", "2a", 0.1446, 0.3558, 0.1201], ["H", "2a", 0.1988, 0.1845, 0.3609], ["H", "2a", 0.422, 0.1714, 0.5234], ["H", "2a", 0.4555, 0.418, 0.8804], ["H", "2a", 0.5174, 0.2465, 0.383], ["H", "2a", 0.5908, 0.4178, 0.3292], ["H", "2a", 0.5947, 0.1326, 0.2096], ["H", "2a", 0.6584, 0.2828, 0.7577], ["H", "2a", 0.7195, 0.0314, 0.6457], ["O", "2a", 0.2272, 0.3028, 0.495], ["O", "2a", 0.3437, 0.0094, 0.3019], ["O", "2a", 0.4596, 0.1386, 0.7995], ["O", "2a", 0.5216, 0.3024, 0.1435], ["O", "2a", 0.9554, 0.2039, 0.6039], ["N", "2a", 0.321, 0.0735, 0.84], ["N", "2a", 0.9468, 0.3671, 0.1403], ["F", "2a", 0.1585, 0.2603, 0.9171], ["F", "2a", 0.1737, 0.484, 0.5242]], "relaxed_in": "r²SCAN+rVV10", "starting_structure": "a measured one from the Crystallography Open Database"}, "values": {"r²SCAN_gap_without_the_coupling_eV": 2.19, "r²SCAN_gap_with_the_coupling_eV": 2.19, "valence_top_at": "zone-boundary point k = (0.5, 0.5, 0)", "conduction_bottom_at": "zone-boundary point k = (0.5, 0, 0)", "valence_spin_splitting_meV": 0, "valence_spin_splitting_coefficient_α_eV_Å": "under 0.05", "conduction_spin_splitting_meV": 0, "conduction_spin_splitting_coefficient_α_eV_Å": "under 0.05"}, "ground_state": {"method": "r²SCAN+rVV10", "program": "dft", "energy_above_hull_meV_per_atom": 368, "magnetic_order": "none"}, "notes_on_the_results": {"notes": ["Without the coupling, neither edge is a threefold level that lies clear of the other bands, so no split-off energy is given.", "Spins at the valence edge: the band's two branches lie within 1 meV of each other. Near the zone-boundary point k = (0.5, 0.5, 0) they have no splitting that is linear in k, or one with a coefficient under 0.05 eV Å.", "Spins at the conduction edge: the band's two branches lie within 1 meV of each other. Near the zone-boundary point k = (0.5, 0, 0) they have no splitting that is linear in k, or one with a coefficient under 0.05 eV Å.", "The remaining notes are on the crystal's structure and ground state.", "Its volume ends 7% smaller and its cell's c ends 7% shorter than in the measured structure from which it began. The calculation leaves out thermal and zero-point expansion."]}, "run_times": {"this_property": ["r²SCAN single point, 2 runs (68 atoms): 14 s (20 k-points) and 26 s (64 k-points) on 16 vCPUs (AMD EPYC).", "r²SCAN single point with band energies, 3 runs (68 atoms, 20 k-points): from 29 s (bands at 35 k-points) to 60 s (bands at 50 k-points) on 16 vCPUs, summing to 2.4 min.", "r²SCAN+SOC single point with band energies (68 atoms, 20 k-points, with a search for the band edges over many further k-points): 2.5 min on 16 vCPUs (AMD EPYC).", "Together these used 89 vCPU-minutes."]}}